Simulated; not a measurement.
{"formula": "MgSc2S4", "space_group": "Fd-3m", "property": "vacancy", "of": {"defect": "Mg vacancy", "charge": 0}, "method": {"name": "r²SCAN supercell, relaxed in a fixed cell", "program": "dft", "known_error": "In 25 pure metals the vacancy's energy was 0.3 eV from the measured one on average and up to 1.1 eV off, and five vacancies other than O's in compounds with a gap were 0.2 to 1.1 eV too low; no alloy or metallic compound was checked, and of magnetic compounds only two oxides, whose O vacancies were 0.3 and 0.9 eV too high."}, "notes": ["It is in a supercell of 70 atoms that repeats every 10.7 Å.", "In the compound the chemical potential of Mg is at most its element's, and wherever it is lower, the vacancy costs less by as much.", "This functional tends to spread holes that may really be localised, with a distortion and a deep level, and no starting structure was made to localise a single one.", "Only the neutral defect was calculated, though in a crystal with a gap a charged one may cost less.", "The remaining notes are on the crystal's structure and ground state.", "The gap in r²SCAN is typically 20 to 30% too narrow, by our tests."], "caution": "Some of these results are doubtful; see the notes after them.", "structure": {"origin_choice": 2, "cell": {"a": 10.663}, "sites": [["Mg", "8a", 0.125, 0.125, 0.125], ["Sc", "16d", 0.5, 0.5, 0.5], ["S", "32e", 0.2577, 0.2577, 0.2577]], "relaxed_in": "r²SCAN", "starting_structure": "a measured one from the Crystallography Open Database"}, "values": {"formation_energy_with_its_atom_put_in_its_element_eV": 5.91, "the_same_with_no_atom_moved_eV": 6.23, "element_as": "hcp Mg (space group P6_3/mmc)", "change_of_net_moment_muB": 0.0}, "ground_state": {"method": "r²SCAN", "program": "dft", "energy_above_hull_meV_per_atom": 0, "magnetic_order": "none"}, "notes_on_the_results": {"notes": ["Relaxing moves the nearest atoms: 4 S by 0.03 Å outwards.", "The crystal's gap in r²SCAN is 1.99 eV, and the vacancy leaves 2.0 holes in the valence band or near it. Electrons or holes crowd the band of so small a cell, and an estimate of that, 0.20 eV, has been taken off the energy. Even so, the vacancy's energy can lie 0.5 eV from a lone one's.", "A learned potential (PET-OMat) gave DFT its first guess, and found no other low minimum by pushing the atoms around this vacancy. A further starting structure for DFT had a new bond between two of the vacancy's anions. That gave no clearly lower form. Also relaxed: the same site from a starting structure with bonded anions, 0.78 eV higher (its largest move is S's 0.96 Å, its shortest new contact is S–S at 2.13 Å and its highest filled level lies about 0.6 eV above the valence band). A hybrid might put the form with bonded anions lowest, since a functional without exact exchange favours holes that are spread out. HSE with 34.5% exact exchange and spin–orbit coupling puts the Te–Te pair of CdTe's Cd vacancy 0.52 eV under the tetrahedral form (Kavanagh et al., arXiv:2103.00984)."]}, "run_times": {"this_property": ["The learned potential PET-OMat, relaxations of a supercell with a vacancy (69 atoms, 1 defect position): 59 s on 16 vCPUs (AMD EPYC).", "r²SCAN relaxation in a fixed cell, 3 runs (4 k-points): from 15 s (70 atoms, 4 steps) to 36 s (69 atoms, 8 steps) on 16 vCPUs (AMD EPYC), summing to 70 s.", "r²SCAN single point, 5 runs (69 atoms): from 21 s (4 k-points, spin-polarised) to 27 s (3×3×3 k-mesh) on 16 vCPUs (AMD EPYC), summing to 2.0 min.", "r²SCAN single point, 3 runs: from 6 s (14 atoms, 20 k-points) to 36 s (69 atoms, 4 k-points) on 4 vCPUs (AMD EPYC), summing to 52 s.", "Together these used 70 vCPU-minutes.", "Its runs, timed or not, include those on the perfect crystal, but not any shared ones behind its element's energy."]}}